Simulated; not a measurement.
{"formula": "ZrSeS", "space_group": "P3m1", "property": "infrared spectrum", "method": {"name": "r²SCAN+rVV10, from the harmonic vibrations at Γ and the Born charges, with the response to a field in r²SCAN", "program": "dft", "known_error": "In our tests of r²SCAN on 200 measured infrared and Raman lines of 41 crystals, half of the frequencies were within 1.6% and nine in ten within 7%, soft ones worst, but no intensity was compared with a measurement."}, "notes": ["By symmetry, the optical modes are 2A1 + 2E, seen in both Raman and infrared spectra.", "Only a few kinds of bond are examined in naming a mode's motion, so it may also stretch others.", "The lines are at their harmonic, transverse frequencies. Stability away from Γ wasn't calculated. Intensities are areas, averaged over directions and for a mole of the formula as it's written. A relative one has the largest as 100. Brackets give the direction of the field that is absorbed. Only the main shares of the kinetic energy are given."], "caution": "The crystal's structure or ground state is in some doubt; see the notes after the results.", "structure": {"cell": {"a": 3.731, "c": 6.029}, "sites": [["Zr", "1a", 0, 0, 0], ["Se", "1b", "1/3", "2/3", 0.2686], ["S", "1c", "2/3", "1/3", 0.7697]], "relaxed_in": "r²SCAN+rVV10", "starting_structure": "a calculated one from the Materials Project"}, "values": {"infrared_active_lines": 4, "strongest_line_cm-1": 123, "its_intensity_km_per_mol": 1311, "total_intensity_km_per_mol": 2168, "highest_polar_longitudinal_frequency_cm-1": 326, "lines": [{"frequency_cm-1": 123, "symmetry": "E (⊥ c)", "relative_intensity": 100, "raman_active": true, "kinetic_energy": "Se 50%, Zr 49%", "motion": "stretches Zr–Se"}, {"frequency_cm-1": 224, "symmetry": "E (⊥ c)", "relative_intensity": 59, "raman_active": true, "kinetic_energy": "S 84%", "motion": "stretches Zr–S"}, {"frequency_cm-1": 234, "symmetry": "A1 (∥ c)", "relative_intensity": 0, "raman_active": true, "kinetic_energy": "Se 61%, Zr 26%", "motion": "stretches Zr–Se"}, {"frequency_cm-1": 312, "symmetry": "A1 (∥ c)", "relative_intensity": 5, "raman_active": true, "kinetic_energy": "S 71%, Zr 29%", "motion": "stretches Zr–S"}]}, "ground_state": {"method": "r²SCAN+rVV10", "program": "dft", "energy_above_hull_meV_per_atom": 0, "magnetic_order": "none"}, "notes_on_the_results": {"notes": ["The Born charges, as means over directions and each element's atoms, are 5.23 for Zr, −2.47 for Se and −2.76 for S. A line's dipole needn't follow from the mean Born charges, since their principal values run from 1.85 to 6.92 for Zr, from −3.31 to −0.78 for Se and from −3.61 to −1.07 for S.", "The remaining notes are on the crystal's structure and ground state.", "At its size, the gap in r²SCAN+rVV10 is typically 20 to 40% too narrow, by our tests, and can be under half the real one."]}, "run_times": {"this_property": ["r²SCAN+rVV10 finite-difference Γ-point phonons with their ground state (3 atoms, 243 k-points): 28 s on 4 vCPUs (Intel Xeon 6975P-C).", "r²SCAN DFPT permittivity and Born charges with their ground state (3 atoms, 243 k-points, 1,125-point k-mesh for the density and further k-points of its own for the field's response): 23 s on 4 vCPUs (AMD EPYC 9R05).", "Together these used 3.4 vCPU-minutes."]}}